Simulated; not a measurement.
{"formula": "AgScV2O7", "space_group": "C2", "property": "a calculation that gave no result", "of": {"calculation": "a switching path"}, "method": {"name": "a switching path, for the crystal as relaxed in r²SCAN", "program": "The DFT code for the ground state"}, "notes": ["The remaining notes are on the crystal's structure and ground state.", "r²SCAN puts Cu's and Ag's filled d levels too high, so such a compound's gap is typically 0.8 to 1.5 eV too narrow, and can close."], "structure": {"cell": {"a": 7.296, "b": 8.554, "c": 4.951, "beta": 103.48}, "sites": [["Ag", "2a", 0, 0, 0], ["Sc", "2a", 0, 0.6077, 0], ["V", "4c", 0.2082, 0.2661, 0.4141], ["O", "2b", 0, 0.1931, 0.5], ["O", "4c", 0.1252, 0.7846, 0.2859], ["O", "4c", 0.1613, 0.4393, 0.2528], ["O", "4c", 0.2239, 0.635, 0.8028]], "relaxed_in": "r²SCAN", "starting_structure": "a calculated one from the Open Quantum Materials Database"}, "ground_state": {"method": "r²SCAN", "program": "dft", "energy_above_hull_meV_per_atom": 0, "magnetic_order": "none"}, "notes_on_the_results": {"notes": ["The polarisation would be the change from a reference, a non-polar structure halfway to the reversed crystal, and each near one that DFT was given couldn't be relaxed, or changed too far as it relaxed. The search went on to far references, which take a large shear, or a shift of over 1.2 Å for some atom or 0.56 Å as a root mean square. Their paths' values are printed only for comparison, since a real crystal may well not switch by so long a route. A far one, in space group C222, lies 375 meV per atom above the crystal. Its unrelaxed path's barrier is 375 meV per atom, and it carries 18.2 μC/cm². Of five far references that were found, DFT was given only the two that a learned potential, PET-OMat, chose after relaxing each itself. No value here is the potential's."]}, "run_times": {"this_calculation": ["r²SCAN relaxation, 3 runs (11 atoms): from 6 s (72 k-points, 2 steps) to 14 s (75 k-points, 12 steps) on 4 vCPUs (AMD EPYC), summing to 33 s.", "r²SCAN relaxation, 4 runs (11 atoms): from 6 s (64 k-points, 2 steps) to 12 s (72 k-points, 16 steps) on 16 vCPUs, summing to 35 s.", "r²SCAN single point, 2 runs (11 atoms): 6 s (240 k-points) and 14 s (768 k-points) on 16 vCPUs.", "r²SCAN single point (11 atoms, 288 k-points): 8 s on 4 vCPUs (AMD EPYC).", "The learned potential PET-OMat, screening of polarisation-switching paths (11 atoms, 5 paths): 27 s on 4 vCPUs (AMD EPYC).", "r²SCAN single point with band energies, 2 runs (11 atoms, 72 k-points): 5 s (bands at 11 k-points) and 9 s (bands at 77 k-points) on 4 vCPUs (AMD EPYC).", "r²SCAN single point with Berry-phase polarisation, 10 runs (11 atoms, 7×7×7 k-mesh): 12 to 49 s each on 4 vCPUs, summing to 3.4 min.", "Together these used 34 vCPU-minutes."]}}